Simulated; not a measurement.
{"title": "an adsorbed ReF taking F from the terrace, and leaving as ReF₂, on Re(0001) with 4 F on the cell's terrace", "sort": "a metal adatom's uptake of a ligand, and its desorption", "process": "chemical etching, by neutral molecules or atoms in a vacuum, with no ions, light or solvent", "equation": "*ReF + *F → ReF₂(g)", "notation": "A star marks an atom or group that is bound to the metal, and (g) one molecule in the gas. The adatom is written with every ligand that touches it, whether or not that also touches the terrace.", "surface": "Re(0001), with one Re adatom as *ReF, and 4 further F on the terrace in each cell (3.8 per nm²). A learned potential relaxed 240 arrangements, and DFT 3 of the lowest that have just those ligands on the adatom, a further F near it and a whole terrace. The lowest that kept those ligands and the terrace in DFT began the search for paths. But the energies count from a form that r²SCAN+rVV10 puts about 0.33 eV lower. It came from a later check, which compared the minima that DFT had already met with any new ones that a learned potential proposed and DFT relaxed, with the further F at any distance. Another may be lower still.", "series": [{"series": "A metal's adatom takes a ligand from the terrace and desorbs (the element that it takes: F; the atoms of that element that it already has: 1; its other ligands, which are O atoms: 0; the atoms of that element on the cell's terrace: 4)", "what_changes": "the metal and its face", "here": "Re on Re(0001)"}, {"series": "A metal's adatom takes a ligand from the terrace and desorbs (the metal and its face: Re on Re(0001); the atoms of that element that it already has: 1; its other ligands, which are O atoms: 0; the atoms of that element on the cell's terrace: 4)", "what_changes": "the element that it takes", "here": "F"}, {"series": "A metal's adatom takes a ligand from the terrace and desorbs (the metal and its face: Re on Re(0001); the element that it takes: F; its other ligands, which are O atoms: 0; the atoms of that element on the cell's terrace: 4)", "what_changes": "the atoms of that element that it already has", "here": 1}, {"series": "A metal's adatom takes a ligand from the terrace and desorbs (the metal and its face: Re on Re(0001); the element that it takes: F; the atoms of that element that it already has: 1; its other ligands, which are O atoms: 0)", "what_changes": "the atoms of that element on the cell's terrace", "here": 4}], "method": {"slab": "The slab was cut from the bulk crystal, with 4 atomic layers. The lowest 2 are held at the bulk's places. For this record DFT relaxed all but the 32 held atoms of the slab's 70 (Re₆₅F₅), in a periodic cell of 11.01 by 11.01 Å at 120° (1.05 nm²) that is 22.5 Å high.", "dft": "Plane-wave PAW DFT, with a cutoff of 570 eV (around which the plane waves fade out), a 3×3 mesh of k-points centred on Γ, Gaussian smearing of 0.2 eV and a dipole correction. Each gas is one molecule in a box, at the same cutoff. Structures were converged on r²SCAN+rVV10's own forces, to 0.03 eV/Å unless a doubt says otherwise, by our optimiser, in which a learned potential only chooses the next point. Each energy is then a single point with a search for lower electronic states, magnetic ones included. The values in rev-vdW-DF2 and RPBE are such single points on r²SCAN+rVV10's structures, and not those methods' own minima or saddles. RPBE has no dispersion term, so can put a state that dispersion binds, as it does a large adsorbed molecule, far too high.", "search": "Paths were searched with the potential PET-MAD (PET-MAD-S 1.6, learned from r²SCAN without spin), with D3(BJ) added. From 2 choices of reacting atoms it relaxed 383 poses with the bonds half made, tried to climb from 13 of them to saddles, and drove the bonds from 40 other starts, and found 38 paths, repeats included. The choices were of these sorts: with F pulled along the terrace; with F pulled off the terrace. 4 of the lowest paths were then tried in DFT. Each saddle has a negative curvature in DFT, and was followed down on both sides. A lower path, or another reaction altogether, may exist. Beside those counts, a second search from 46 new starts, with another learned potential, offered DFT two further paths. A further search with the first potential set a terrace's F down all around the group, and pulled it in from 4 places where it came to rest. That gave no path, or none that looked clearly better, for DFT to follow. The path from those searches leaves out a move of over 1 Å on the terrace. So a learned potential tried 356 hops, turns and uptakes, in search of a whole route, with any minima that the terrace's symmetry or an exchange of like atoms relates taken as one. DFT sized 2 routes, by a few steps of relaxation at new minima, and across the proposed modes of new saddles. The record gives the best that DFT then followed, with each saddle converged and followed down on both sides. Not every saddle's vibrations were calculated, and at those without, only a few directions were tested for a second negative curvature.", "zero_point_terms": "They are harmonic, from the vibrations of 9 atoms at and around the reacting bonds, with all the others held.", "warnings": "The optimiser's points go through the program's interface for dynamics, which can warn of a trajectory's energy whenever the search jumps to an unrelated structure. A real change of electronic state at a given structure shows against its single point, and is then listed as a doubt."}, "known_errors": ["This sort of step hasn't been checked against measurements. In a related check of 14 measured bonds of H, O, Cl and I atoms to metals, r²SCAN+rVV10 overbound by a mean 12% (28% in the four with a halogen), where RPBE erred by 5%.", "In 25 such steps whose site and path were searched again, from other seeds and harder, the barrier moved by a mean 0.09 eV (16%). It fell by 0.1 to 0.2 eV in four, and rose by 0.1 to 0.5 eV in six. ", "Energies are electronic ones, extrapolated to no smearing, with no zero-point, thermal or entropy terms and no spin–orbit coupling. They hold for this slab and coverage, and the slab's size wasn't varied for this case.", "The adatom stands for one that a step edge, an ion or earlier etching has supplied, and the cost of making it isn't included. Real metals often etch through a thicker reacted layer, or as dimers and trimers, which weren't calculated."], "doubts": ["The leaving molecule has an open shell, for which semilocal DFT without spin–orbit coupling is less sure. That bears only on the energies to the gas.", "Some of these results are doubtful; see the notes after them."], "reacting_bonds": {"mechanism_searched": "The adatom binds one more F, which may also stay bound to the terrace. The path ends at the adsorbed ReF₂, if that has a minimum, and the desorption is then given only as an energy.", "bonds_to_form": ["Re65–F67"], "bonds_free_to_break_or_stay": ["Re53–F67"]}, "outcome": "5 saddles were found on the path. The step's largest rise is from the surface before the step to the products apart. At the path's end the new ligand is clear of the terrace.", "values": [{"quantity": "barrier", "definition": "The energy of saddle 5 less that of the surface before the step. It's the path's largest rise from a minimum to a later saddle.", "eV": {"r²SCAN+rVV10": 0.84, "rev-vdW-DF2": 0.7, "RPBE": 0.62}, "agreement": "The slab's 2 methods with dispersion span 0.14 eV, or 17% of r²SCAN+rVV10's value.", "zero_point_term_to_add_eV": {"r²SCAN+rVV10": -0.02}}, {"quantity": "reverse barrier", "definition": "The energy of saddle 5 less that of the path's end. It's the largest such rise on the way back from the path's end, from a minimum that has the new bond, and before any clearly lower one that lacks it.", "eV": {"r²SCAN+rVV10": 0.67, "rev-vdW-DF2": 0.62, "RPBE": 0.66}, "agreement": "The slab's 2 methods with dispersion span 0.05 eV, or 7% of r²SCAN+rVV10's value.", "zero_point_term_to_add_eV": {"r²SCAN+rVV10": -0.02}}, {"quantity": "largest rise", "definition": "Each method's own largest rise from one state to a later one, between the reactants and the products, among the states that it calculated. In r²SCAN+rVV10 it's from the surface before the step to the products apart.", "eV": {"r²SCAN+rVV10": 5.67, "rev-vdW-DF2": 5.78, "RPBE": 4.48}, "agreement": "The slab's 2 methods with dispersion span 0.11 eV, or 2% of r²SCAN+rVV10's value.", "zero_point_term_to_add_eV": {"r²SCAN+rVV10": -0.04}}, {"quantity": "reaction energy", "definition": "The energy of the products apart less that of the surface before the step. It's negative where the step releases energy. The surface after is the lowest of 3 relaxed forms.", "eV": {"r²SCAN+rVV10": 5.67, "rev-vdW-DF2": 5.78, "RPBE": 4.44}, "agreement": "The slab's 2 methods with dispersion agree on the sign, and span 0.11 eV, or 2% of r²SCAN+rVV10's value. RPBE, without dispersion, has the same sign as r²SCAN+rVV10.", "zero_point_term_to_add_eV": {"r²SCAN+rVV10": -0.04}}, {"quantity": "reaction energy before anything leaves", "definition": "The energy of the path's end less that of the surface before the step. The path's end may not be the adsorbed product's lowest form.", "eV": {"r²SCAN+rVV10": 0.18, "rev-vdW-DF2": 0.08, "RPBE": -0.04}, "agreement": "The slab's 2 methods with dispersion agree on the sign, and span 0.10 eV, or 56% of r²SCAN+rVV10's value. RPBE, without dispersion, has the opposite sign to r²SCAN+rVV10.", "zero_point_term_to_add_eV": {"r²SCAN+rVV10": 0.0}}, {"quantity": "desorption energy of what leaves", "definition": "The energy of the products apart less that of the path's end. It includes the surface's relaxation afterwards, and no barrier to it was searched for. The path's end may not be the adsorbed product's lowest form.", "eV": {"r²SCAN+rVV10": 5.49, "rev-vdW-DF2": 5.7, "RPBE": 4.48}, "agreement": "The slab's 2 methods with dispersion agree on the sign, and span 0.21 eV, or 4% of r²SCAN+rVV10's value. RPBE, without dispersion, has the same sign as r²SCAN+rVV10.", "zero_point_term_to_add_eV": {"r²SCAN+rVV10": -0.04}}, {"quantity": "reaction energy to the lowest adsorbed product found", "definition": "The energy of the lowest adsorbed product of a separate search, to which no path is given, less that of the surface before the step. In it the adatom is on 3 terrace atoms, and has F at 1.86 Å (clear of the terrace) and F at 1.91 Å (on 1 terrace atom).", "eV": {"r²SCAN+rVV10": 0.05, "rev-vdW-DF2": -0.05, "RPBE": -0.17}, "agreement": "The slab's 2 methods with dispersion disagree on the sign, and span 0.10 eV. RPBE, without dispersion, has the opposite sign to r²SCAN+rVV10."}, {"quantity": "desorption energy from the lowest adsorbed product found", "definition": "The energy of the products apart less that of this adsorbed product. No barrier to it was searched for.", "eV": {"r²SCAN+rVV10": 5.62, "rev-vdW-DF2": 5.82, "RPBE": 4.6}, "agreement": "The slab's 2 methods with dispersion agree on the sign, and span 0.20 eV, or 4% of r²SCAN+rVV10's value. RPBE, without dispersion, has the same sign as r²SCAN+rVV10."}], "rate_constants": {"about": "log₁₀ of rates in s⁻¹ over one saddle at one site, by harmonic transition-state theory. Each takes its method's energies, and r²SCAN+rVV10's quantum vibrations of the atoms that the zero-point terms cover, with those under 50 cm⁻¹ raised to that. The spread is that of the methods with dispersion. It isn't the whole error, since tunnelling, other paths, anharmonic motion and the other atoms' entropy are left out. None is given where a barrier is too low for the theory, or from a molecule that the method binds by under 3kT. They haven't been checked against measurements, and aren't rates of growth or etching.", "tables": [{"of": "From the surface before the step over saddle 5. The products lie above this saddle, so the whole step can be far slower.", "rates": [{"celsius": 25, "log10_per_second": {"r²SCAN+rVV10": -1.1, "rev-vdW-DF2": 1.3, "RPBE": 2.6}, "spread_in_decades": 2.4}, {"celsius": 250, "log10_per_second": {"r²SCAN+rVV10": 5.0, "rev-vdW-DF2": 6.4, "RPBE": 7.1}, "spread_in_decades": 1.4}, {"celsius": 600, "log10_per_second": {"r²SCAN+rVV10": 8.3, "rev-vdW-DF2": 9.1, "RPBE": 9.5}, "spread_in_decades": 0.8}]}, {"of": "Backwards from the path's end over saddle 5.", "rates": [{"celsius": 25, "log10_per_second": {"r²SCAN+rVV10": 1.7, "rev-vdW-DF2": 2.4, "RPBE": 1.7}, "spread_in_decades": 0.7}, {"celsius": 250, "log10_per_second": {"r²SCAN+rVV10": 6.5, "rev-vdW-DF2": 6.9, "RPBE": 6.5}, "spread_in_decades": 0.4}, {"celsius": 600, "log10_per_second": {"r²SCAN+rVV10": 9.0, "rev-vdW-DF2": 9.3, "RPBE": 9.0}, "spread_in_decades": 0.3}]}]}, "notes": ["In the surface after the step the other adsorbed F atoms are in the lowest arrangement that was relaxed for this record, so the energies to the gas include their rearranging."], "states": {"about": "All of these are r²SCAN+rVV10's, unless a key names another method. An atom's number is its place in the cell, and a bonded neighbour is any atom within about 1.3 times the sum of the covalent radii, which at a saddle can be a mere contact. Energies count from the surface before the step, with any arriving gas far away. An imaginary wavenumber is from DFT's curvature along a direction that the optimiser's model gave, so its size is a lower limit. Atoms' moments are Hirshfeld's. Where a molecule has no bound empty level, its LUMO is a state of its box. A d band's centre is taken from 10 eV below the Fermi level to 5 eV above. The dipole is the whole cell's, and is positive where its positive end is on top.", "in_order": [{"state": "the surface before the step", "is": "a minimum", "energy_eV": 0.0, "lengths_Å": {"Re65–F67": 4.8, "Re53–F67": 2.25}, "bonded_neighbours_Å": {"Re53": "F67 2.25, 9 Re at 2.58 to 2.88", "Re65": "F66 1.88, Re58 2.42, Re59 2.43, Re54 2.43", "F67": "Re52 2.18, Re56 2.19, Re53 2.25"}, "bader_charges_e": {"Re53": 0.19, "Re65": 0.44, "F67": -0.69}, "work_function_eV": 5.49, "d_band_centres_from_the_fermi_level_eV": {"Re53": -0.95, "Re65": -0.67}, "dipole_e_Å": -0.1}, {"state": "the path's start", "is": "a minimum", "energy_eV": 0.0, "lengths_Å": {"Re65–F67": 4.8, "Re53–F67": 2.25}}, {"state": "saddle 1", "is": "a saddle", "energy_eV": 0.39, "lengths_Å": {"Re65–F67": 4.77, "Re53–F67": 2.23}, "angles_deg": {"Re53–F67–Re65": 48}, "imaginary_wavenumber_per_cm": 89, "bonded_neighbours_Å": {"Re53": "F67 2.23, 9 Re at 2.59 to 2.88", "Re65": "F66 1.88, Re59 2.43, Re58 2.43, Re54 2.44", "F67": "Re52 2.19, Re56 2.21, Re53 2.23"}, "bader_charges_e": {"Re53": 0.2, "Re65": 0.45, "F67": -0.69}, "work_function_eV": 5.66, "dipole_e_Å": -0.21, "other_bonds_since_the_reactants": "Re60–F70 and Re64–F70 parted"}, {"state": "intermediate 1", "is": "a minimum", "energy_eV": 0.05, "lengths_Å": {"Re65–F67": 4.78, "Re53–F67": 2.23}, "other_bonds_since_the_reactants": "Re57–F70 and Re62–F70 formed, and Re60–F70 and Re64–F70 parted"}, {"state": "saddle 2", "is": "a saddle", "energy_eV": 0.51, "lengths_Å": {"Re65–F67": 4.8, "Re53–F67": 2.25}, "angles_deg": {"Re53–F67–Re65": 48}, "imaginary_wavenumber_per_cm": 87, "bonded_neighbours_Å": {"Re53": "F67 2.25, 9 Re at 2.58 to 2.87", "Re65": "F66 1.88, Re59 2.42, Re58 2.43, Re54 2.44", "F67": "Re52 2.19, Re56 2.20, Re53 2.25"}, "bader_charges_e": {"Re53": 0.2, "Re65": 0.45, "F67": -0.69}, "work_function_eV": 5.56, "dipole_e_Å": -0.15, "other_bonds_since_the_reactants": "Re57–F70 formed, and Re64–F70 parted"}, {"state": "intermediate 2", "is": "a minimum", "energy_eV": 0.19, "lengths_Å": {"Re65–F67": 4.78, "Re53–F67": 2.24}, "other_bonds_since_the_reactants": "Re56–F70 and Re57–F70 formed, and Re61–F70 and Re64–F70 parted"}, {"state": "saddle 3", "is": "a saddle", "energy_eV": 0.7, "lengths_Å": {"Re65–F67": 4.78, "Re53–F67": 2.23}, "angles_deg": {"Re53–F67–Re65": 47}, "imaginary_wavenumber_per_cm": 74, "bonded_neighbours_Å": {"Re53": "F67 2.23, 9 Re at 2.60 to 2.90", "Re65": "F66 1.88, Re54 2.42, Re59 2.43, Re58 2.45", "F67": "Re56 2.20, Re52 2.21, Re53 2.23"}, "bader_charges_e": {"Re53": 0.2, "Re65": 0.45, "F67": -0.68}, "work_function_eV": 5.66, "dipole_e_Å": -0.21, "other_bonds_since_the_reactants": "Re56–F70, Re57–F70 and Re64–F68 formed, and Re50–F68, Re61–F68, Re61–F70 and Re64–F70 parted"}, {"state": "intermediate 3", "is": "a minimum", "energy_eV": 0.33, "lengths_Å": {"Re65–F67": 4.74, "Re53–F67": 2.25}, "other_bonds_since_the_reactants": "Re52–F68, Re56–F70, Re57–F70 and Re64–F68 formed, and Re50–F68, Re61–F68, Re61–F70 and Re64–F70 parted"}, {"state": "saddle 4", "is": "a saddle", "energy_eV": 0.66, "lengths_Å": {"Re65–F67": 3.86, "Re53–F67": 1.98}, "angles_deg": {"Re53–F67–Re65": 65}, "imaginary_wavenumber_per_cm": 106, "bonded_neighbours_Å": {"Re53": "F67 1.98, 9 Re at 2.69 to 2.83", "Re65": "F66 1.88, Re54 2.43, Re59 2.44, Re58 2.44", "F67": "Re53 1.98"}, "bader_charges_e": {"Re53": 0.4, "Re65": 0.47, "F67": -0.67}, "work_function_eV": 5.7, "dipole_e_Å": -0.23, "other_bonds_since_the_reactants": "Re52–F68, Re56–F70, Re57–F70 and Re64–F68 formed, and Re50–F68, Re52–F67, Re56–F67, Re61–F68, Re61–F70 and Re64–F70 parted"}, {"state": "intermediate 4", "is": "a minimum", "energy_eV": 0.64, "lengths_Å": {"Re65–F67": 3.43, "Re53–F67": 1.94}, "other_bonds_since_the_reactants": "Re52–F68, Re56–F70, Re57–F70 and Re64–F68 formed, and Re50–F68, Re52–F67, Re56–F67, Re61–F68, Re61–F70 and Re64–F70 parted"}, {"state": "saddle 5", "is": "a saddle", "energy_eV": 0.84, "lengths_Å": {"Re65–F67": 2.32, "Re53–F67": 2.1}, "angles_deg": {"Re53–F67–Re65": 85}, "imaginary_wavenumber_per_cm": 93, "bonded_neighbours_Å": {"Re53": "F67 2.10, 10 Re at 2.71 to 3.00", "Re65": "F66 1.88, F67 2.32, Re54 2.38, Re58 2.38, Re59 2.66, Re53 3.00", "F67": "Re53 2.10, Re65 2.32"}, "bader_charges_e": {"Re53": 0.36, "Re65": 0.66, "F67": -0.71}, "work_function_eV": 5.72, "dipole_e_Å": -0.24, "other_bonds_since_the_reactants": "Re52–F68, Re56–F70, Re57–F70 and Re64–F68 formed, and Re50–F68, Re52–F67, Re56–F67, Re61–F68, Re61–F70 and Re64–F70 parted"}, {"state": "the path's end", "is": "a minimum", "energy_eV": 0.18, "lengths_Å": {"Re65–F67": 1.91, "Re53–F67": 2.54}, "bonded_neighbours_Å": {"Re53": "10 Re at 2.62 to 2.99", "Re65": "F66 1.86, F67 1.91, Re54 2.38, Re58 2.39, Re53 2.99, Re59 3.23", "F67": "Re65 1.91"}, "bader_charges_e": {"Re53": 0.13, "Re65": 0.87, "F67": -0.66}, "work_function_eV": 5.08, "dipole_e_Å": 0.14, "other_bonds_since_the_reactants": "Re52–F68, Re53–Re65, Re56–F70, Re57–F70 and Re64–F68 formed, and Re50–F68, Re52–F67, Re56–F67, Re59–Re65, Re61–F68, Re61–F70 and Re64–F70 parted"}, {"state": "the surface after the step", "is": "a minimum", "bonded_neighbours_Å": {"Re53": "F68 2.21, 9 Re at 2.62 to 2.87"}, "bader_charges_e": {"Re53": 0.11}, "work_function_eV": 4.97, "dipole_e_Å": 0.21}, {"state": "the leaving gas", "is": "a molecule of ReF₂", "lengths_Å": {"Re65–F67": 1.92}, "bonded_neighbours_Å": {"Re65": "F67 1.92, F66 1.92", "F67": "Re65 1.92"}, "bader_charges_e": {"Re65": 1.38, "F67": -0.69}, "moments_muB": {"molecule": 5.0, "Re65": 4.61, "F66": 0.19, "F67": 0.19}, "homo_lumo_gap_eV": {"r²SCAN+rVV10": 2.2}}]}, "structures": {"about": "Positions in Å of the reacting groups and the atoms that hold them, with the vacuum along +z. The minima and saddles are r²SCAN+rVV10's. The slab is periodic in its plane, so two bonded atoms may be printed a cell apart.", "the path's start": "Re52 2.67 -1.54 12.67; Re53 4.13 0.86 12.56; Re54 2.71 3.15 12.71; Re56 5.60 -1.61 12.64; Re58 5.55 3.15 12.73; Re59 4.13 5.61 12.71; Re65 4.12 3.97 14.51; F66 4.13 3.97 16.39; F67 4.16 -0.81 14.08", "saddle 1": "Re52 2.68 -1.53 12.68; Re53 4.12 0.87 12.58; Re54 2.71 3.14 12.69; Re56 5.58 -1.62 12.64; Re58 5.55 3.16 12.72; Re59 4.14 5.63 12.71; Re65 4.11 3.99 14.49; F66 4.13 4.00 16.37; F67 4.15 -0.77 14.09", "saddle 2": "Re52 2.68 -1.53 12.68; Re53 4.15 0.86 12.56; Re54 2.73 3.14 12.69; Re56 5.56 -1.64 12.63; Re58 5.55 3.14 12.72; Re59 4.12 5.65 12.71; Re65 4.14 4.01 14.49; F66 4.16 4.01 16.37; F67 4.16 -0.78 14.10", "saddle 3": "Re52 2.74 -1.56 12.61; Re53 4.09 0.87 12.59; Re54 2.69 3.11 12.70; Re56 5.55 -1.64 12.69; Re58 5.54 3.17 12.69; Re59 4.15 5.65 12.67; Re65 4.07 4.01 14.47; F66 4.08 4.07 16.35; F67 4.13 -0.75 14.12", "saddle 4": "Re52 2.83 -1.56 12.67; Re53 4.11 0.85 12.73; Re54 2.68 3.13 12.67; Re56 5.47 -1.62 12.61; Re58 5.56 3.15 12.67; Re59 4.14 5.58 12.68; Re65 4.10 3.92 14.47; F66 4.10 4.06 16.34; F67 3.99 0.06 14.54", "saddle 5": "Re52 2.82 -1.54 12.68; Re53 4.11 0.84 12.76; Re54 2.55 3.16 12.60; Re56 5.47 -1.59 12.63; Re58 5.69 3.16 12.59; Re59 4.14 5.48 12.73; Re65 4.12 3.38 14.37; F66 4.13 3.85 16.19; F67 4.08 1.11 14.84", "the path's end": "Re52 2.82 -1.55 12.66; Re53 4.12 0.81 12.63; Re54 2.66 3.19 12.74; Re56 5.47 -1.60 12.61; Re58 5.59 3.20 12.73; Re59 4.13 5.57 12.58; Re65 4.12 3.05 14.60; F66 4.14 4.58 15.67; F67 4.10 1.22 15.13"}, "notes_on_the_results": {"doubts": ["By saddle 1, Re60–F70 and Re64–F70 parted too. The equation doesn't show that, and the energies include it.", "By intermediate 1, Re62–F70 formed too. The equation doesn't show that, and the energies include it."]}, "run_times": ["search for an adatom's site with the learned potential PET-MAD and D3(BJ), 2 runs (70 atoms): 413 to 453 s each on 16 vCPUs (Intel Xeon).", "r²SCAN+rVV10 relaxation, with the learned potential PET-MAD choosing the steps, 13 runs (67 to 70 atoms): 132 to 670 s each on 16 vCPUs (AMD EPYC, AMD EPYC 9755, Intel Xeon, Intel Xeon 6975P-C).", "r²SCAN+rVV10 single point, with a search for lower electronic states, 27 runs (67 to 70 atoms): 527 to 1,674 s each on 16 vCPUs (AMD EPYC, AMD EPYC 9755, Intel Xeon, Intel Xeon 6975P-C).", "r²SCAN+rVV10 relaxations of a molecule in the DFT code, from several shapes and spins (3 atoms): 1,205 s on 8 vCPUs (AMD EPYC).", "starts for a second search with the learned potential PET-MAD and D3(BJ), 2 runs (70 atoms): 194 to 202 s each on 8 vCPUs (Intel Xeon).", "searches for saddles and their ends with a learned potential, and not DFT, 9 runs (70 atoms): 6 to 55 s each on one shared H100.", "single points on a second search's paths with the learned potential PET-MAD and D3(BJ), 2 runs (70 atoms): 44 to 46 s each on 4 vCPUs (AMD EPYC).", "search for the step's paths with the learned potential PET-MAD and D3(BJ), 2 runs (70 atoms): 1,548 to 2,155 s each on 16 vCPUs (AMD EPYC).", "r²SCAN+rVV10 search for saddles and their ends in the DFT code, with the learned potential PET-MAD choosing the steps, 2 runs (70 atoms): 4,227 to 10,983 s each on 16 vCPUs (AMD EPYC, AMD EPYC 9755).", "relaxations with the learned potential PET-MAD and D3(BJ) (67 atoms): 206 s on 8 vCPUs (Intel Xeon).", "r²SCAN+rVV10 relaxation of a molecule in the DFT code, with the learned potential PET-MAD choosing the steps, 3 runs (3 atoms): 148 to 245 s each on 8 vCPUs (Intel Xeon).", "r²SCAN+rVV10 single point of a molecule in the DFT code, with a search for lower electronic states, 3 runs (3 atoms): 51 to 111 s each on 8 vCPUs (Intel Xeon).", "rev-vdW-DF2 single point of a molecule in the DFT code, with a search for lower electronic states (3 atoms): 45 s on 8 vCPUs (Intel Xeon).", "RPBE single point of a molecule in the DFT code, with a search for lower electronic states (3 atoms): 49 s on 8 vCPUs (Intel Xeon).", "rev-vdW-DF2 single point, with a search for lower electronic states, 2 runs (70 atoms): 341 to 738 s each on 16 vCPUs (AMD EPYC, AMD EPYC 9755).", "RPBE single point, with a search for lower electronic states, 2 runs (70 atoms): 423 to 614 s each on 16 vCPUs (AMD EPYC, AMD EPYC 9755).", "rev-vdW-DF2 single points on 4 structures in the DFT code, with a search for lower electronic states (70 atoms): 3,179 s on 16 vCPUs (Intel Xeon).", "RPBE single points on 4 structures in the DFT code, with a search for lower electronic states (70 atoms): 965 s on 16 vCPUs (AMD EPYC).", "r²SCAN+rVV10 force constants by finite differences in the DFT code, 8 runs (67 to 70 atoms): 1,379 to 3,525 s each on 16 vCPUs (AMD EPYC, AMD EPYC 9755, Intel Xeon).", "r²SCAN+rVV10 force constants by finite differences in the DFT code (3 atoms): 379 s on 8 vCPUs (Intel Xeon).", "search for paths from an adatom's other sides with the learned potential PET-MAD and D3(BJ) (70 atoms): 635 s on 16 vCPUs (Intel Xeon).", "relaxations with a learned potential, and not DFT (70 atoms): 1 s on one shared H100.", "r²SCAN+rVV10 rough relaxation of a proposed saddle across its mode in the DFT code, with the learned potential PET-MAD choosing the steps, 6 runs (70 atoms): 118 to 410 s each on 16 vCPUs (AMD EPYC 9755, Intel Xeon 6975P-C).", "r²SCAN+rVV10 rough relaxation of a proposed minimum in the DFT code, with the learned potential PET-MAD choosing the steps, 4 runs (70 atoms): 144 to 356 s each on 16 vCPUs (AMD EPYC 9755, Intel Xeon 6975P-C, Intel Xeon Platinum 8488C).", "rev-vdW-DF2 single points on 7 structures in the DFT code, with a search for lower electronic states (70 atoms): 5,121 s on 16 vCPUs (AMD EPYC 9755).", "RPBE single points on 7 structures in the DFT code, with a search for lower electronic states (70 atoms): 4,589 s on 16 vCPUs (AMD EPYC 9755)."]}